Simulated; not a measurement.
{"formula": "MgTa2O6", "space_group": "P4_2/mnm", "property": "point defect", "of": {"defect": "interstitial Ta"}, "method": {"name": "HSE06 supercell at one k-point, with the atoms held where r²SCAN left them after a search in PBEsol, and corrected for its size", "program": "VASP 6.6.1, with our DFT code for the band gap and the permittivities, and pydefect 0.10.1 for the correction", "known_error": "This sort of defect wasn't checked systematically, but donors' levels deeper than 0.1 eV were 0.3 eV from measured ones on average, and anion vacancies' 0.5 eV."}, "notes": ["Charges from +5 to −1 were calculated, in a supercell of 90 atoms whose images lie 10.3 Å apart. There, at one mean-value k-point, away from Γ, VASP relaxed 18 defect structures with PBEsol, and then, with r²SCAN, the best at each charge that the defect held. A relaxation stops, often at its first step in the second functional, once it is predicted to gain under 4 meV more in the first or 8 meV in the second, and that gain is counted. One that runs out of steps may have up to 50 meV left. The size correction (after Kumagai and Oba) uses a static permittivity of 31 to 32 by axis.", "VASP then ran HSE06 on seven of the defect's structures and on the perfect cell, with the atoms held. Those are the states that were stable in r²SCAN or might become so, and the hybrid hasn't tested any other charge. The valence-band top is the perfect cell's highest level, moved by r²SCAN's step from its k-point to the true top, and the gap of 4.4 eV is HSE06's by our DFT code. These values leave out spin–orbit coupling, which hardly changes the ground state's gap.", "Each charge's spin was chosen in PBEsol, at a k-point that splits degenerate levels, so a higher one may be the true one. Only its likeliest places were calculated, so a lower one may have been missed. Only the nearest neighbours are listed, so longer bonds may be left out.", "The remaining notes are on the crystal's structure and ground state.", "A real form can lie above another if it is made at high pressure or temperature. DFT can also misrank two forms, as r²SCAN puts rutile above anatase, and hcp Co above bcc.", "In a wide-gap oxide of Ti, V, Nb, Ta, Mo or W, the gap in r²SCAN is typically 0 to 15% below the measured edge of absorption, by our tests."], "caution": "Some of these results are doubtful; see the notes after them.", "values": {"host_band_gap_eV": 4.4, "stable_charges": [5, 3, 1, 0, -1], "transition_levels": [{"charges": "+5/+3", "above_valence_band_eV": 3.28, "below_conduction_band_eV": 1.12}, {"charges": "+3/+1", "above_valence_band_eV": 3.45, "below_conduction_band_eV": 0.95}, {"charges": "+1/0", "above_valence_band_eV": 3.82, "below_conduction_band_eV": 0.59}, {"charges": "0/-1", "above_valence_band_eV": 4.13, "below_conduction_band_eV": 0.27}]}, "structure": {"cell": {"a": 4.724, "c": 9.191}, "sites": [["Mg", "2a", 0, 0, 0], ["Ta", "4e", 0, 0, 0.3322], ["O", "4f", 0.3106, 0.3106, 0], ["O", "8j", 0.2977, 0.2977, 0.3244]], "relaxed_in": "r²SCAN", "starting_structure": "a measured one from the Crystallography Open Database"}, "ground_state": {"method": "r²SCAN", "program": "our DFT code", "energy_above_hull_meV_per_atom": 6, "magnetic_order": "none"}, "notes_on_the_results": {"notes": ["As the Fermi level rises through the gap, the defect's charge goes from +5 to +3, then +1, then 0, then −1. (+5/+3) lies 3.28 eV above the valence-band top and 1.12 eV below the conduction-band bottom. It takes more than one electron at once (negative U), and there the charge +4 lies 0.14 eV higher. (+3/+1) lies 3.45 eV above the valence-band top and 0.95 eV below the conduction-band bottom. It takes more than one electron at once (negative U), and there the charge +2 lies 0.11 eV higher. (+1/0) lies 3.82 eV above the valence-band top and 0.59 eV below the conduction-band bottom. (0/−1) lies 4.13 eV above the valence-band top and 0.27 eV below the conduction-band bottom.", "Counting from the valence-band top, the study from r²SCAN's energies, in the same gap, has (+5/+3) at 3.24 eV; (+3/+1) at 3.45 eV; (+1/0) at 3.72 eV; (0/−1) at 3.98 eV.", "At a charge of +3, it has 6 O at 2.01 to 2.11 Å. At a charge of +1, it has 6 O at 2.06 to 2.15 Å. At a charge of +5, it has 6 O at 1.89 to 2.17 Å, and one Mg atom has moved 1.4 Å away from it. At a charge of 0, with one unpaired electron and 80% of the atoms' spin on three Ta, it has 6 O at 2.10 to 2.18 Å. At a charge of −1, it has 6 O at 2.09 to 2.20 Å.", "At a charge of −1, HSE06 leaves a force of 0.8 eV/Å, net of any in the perfect cell, on an atom, so that state might gain up to some tenths of an eV by relaxing.", "Where Ta has a partly filled d or f shell, its levels are less sure, since its structures and spins are r²SCAN's, and a hybrid too can misplace such a shell. At a charge of +5 the correction for the cell's size is 2.2 eV. It takes the charge as a point, and hasn't been tested here at so high a charge, so what rests on that state is less sure than usual.", "In the study in r²SCAN, the last electron at a charge of −1 is bound hardly more deeply, if at all, than one that traps itself in the perfect crystal, which gains 0.30 eV with its self-interaction avoided. So it may belong or pass to the host, and that charge may not be stable. In such a compound of Ta, HSE06's gap may be too wide as well as too narrow, and the levels' depths err with it.", "The remaining notes are on the crystal's structure and ground state.", "The crystal lies 6 meV per atom above another structure of this formula, one built by analogy with a form of CdTa₂O₆, in space group Pbcn."]}, "run_times": {"this_property": ["Our DFT code, r²SCAN single point (18 atoms, 75 k-points): 5 s on 4 vCPUs (Intel Xeon 6975P-C).", "Our DFT code, HSE06 single point with band energies (18 atoms, 32 k-points, bands at 1 k-point): 23 s on 16 vCPUs (AMD EPYC).", "Our DFT code, r²SCAN single point with band energies (18 atoms, 108 k-points, bands at 4 k-points): 11 s on 4 vCPUs (AMD EPYC).", "Our DFT code, r²SCAN DFPT Γ-point phonons, permittivity and Born charges with their ground state (18 atoms, 75 k-points, further k-points of its own for the field's response): 22 s on 16 vCPUs (AMD EPYC).", "pydefect, finite-size charge corrections, 28 runs: 2 to 3 s each on 4 vCPUs, summing to 64 s.", "Its runs, timed or not, include those on the perfect crystal, and the semilocal search for the defect's structures."]}}